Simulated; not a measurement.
{"formula": "TeO2", "space_group": "C2/c", "property": "surface energy and band edges", "of": {"face": "(0 1 0)", "termination": "Te, with 2 O at 0.49 Å beneath it as cut"}, "method": {"name": "r²SCAN+rVV10 on a slab, with HSE06 for the band edges that are marked so", "program": "dft", "known_error": "In our tests on ten faces, ionisation energies were on average 0.4 eV off in HSE06 and 0.8 in r²SCAN, and up to 1.1 and 1.7 too low (MgO), and seven faces' affinities 0.3 and 0.4 eV off on average, and up to 0.9 and 1.2; the surface energy is untested."}, "notes": ["The band edges are the crystal's own, and leave out the face's states in the gap.", "Layers, chains or molecules can stay where the learned potential left them, with forces under the limit, so the outer atoms' moves are unsure.", "The cut breaks no bond between nearest neighbours.", "The slab is bare and stoichiometric. A learned potential (PET-OMat) chose its cut and starting positions, from which r²SCAN+rVV10 relaxed it, with its middle held. A reconstruction may have been missed.", "The values leave out spin–orbit coupling.", "The remaining notes are on the crystal's structure and ground state.", "The gap in r²SCAN+rVV10 is typically 20 to 30% too narrow, by our tests."], "structure": {"cell": {"a": 7.236, "b": 4.925, "c": 5.256, "beta": 101}, "sites": [["Te", "4e", 0, 0.1785, 0.25], ["O", "8f", 0.1559, 0.0791, 0.6155]], "relaxed_in": "r²SCAN+rVV10", "starting_structure": "a calculated one from the Alexandria database", "slab": {"atoms": 48, "thickness_A": 19.7, "surface_cell": {"a": 5.26, "b": 7.24, "gamma": 79.0}}}, "values": {"surface_energy_J_per_m2": 0.36, "ionisation_energy_eV": 5.36, "electron_affinity_eV": 2.34, "ionisation_energy_hse06_eV": 5.81, "electron_affinity_hse06_eV": 2.04, "gap_at_face_eV": 2.91, "empty_surface_states_below_conduction_bottom_eV": 0.11, "tensile_surface_stress_averaged_over_directions_N_per_m": 0.1, "outer_atoms_move_out_from_slab_middle_A": {"Te": 0.0}}, "ground_state": {"method": "r²SCAN+rVV10", "program": "dft", "energy_above_hull_meV_per_atom": 11, "magnetic_order": "none"}, "notes_on_the_results": {"notes": ["The remaining notes are on the crystal's structure and ground state.", "The crystal lies 11 meV per atom above another structure of this formula, a measured one (COD 1530871) in space group P4_32_12, whose strongest bonds, judged by their lengths, form a three-dimensional network."]}, "run_times": {"this_property": ["The learned potential PET-OMat, first guess at the structure, which DFT may not use (6 atoms): 6 s on 4 vCPUs (AMD EPYC).", "The learned potential PET-OMat, screening and relaxations of candidate slabs, 3 runs (at most 128 atoms): from 64 s (1 face) to 3.2 min (15 faces) on 16 vCPUs, summing to 5.3 min.", "r²SCAN+rVV10 relaxation in a fixed cell, 6 runs (cell with vacuum): from 14 s (24 atoms, 16 k-points, 5 steps) to 27 s (30 atoms, 16 k-points, 7 steps) on 16 vCPUs (AMD EPYC), summing to 1.8 min.", "r²SCAN+rVV10 single point, 6 runs (cell with vacuum): from 9 s (30 atoms, 12 k-points) to 17 s (36 atoms, 20 k-points) on 16 vCPUs (AMD EPYC), summing to 75 s.", "r²SCAN+rVV10 single point, 6 runs: from 5 s (6 atoms, 120 k-points) to 17 s (30 atoms, 9 k-points, cell with vacuum) on 4 vCPUs (AMD EPYC), summing to 62 s.", "r²SCAN+rVV10 single point with band energies, 3 runs (cell with vacuum): from 32 s (42 atoms, 20 k-points, bands at 28 k-points) to 39 s (48 atoms, 12 k-points, bands at 29 k-points) on 16 vCPUs (AMD EPYC), summing to 1.8 min.", "r²SCAN+rVV10 single point with band energies, 2 runs (6 atoms, bands at 1 k-point): 4 s (75 k-points) and 4 s (72 k-points) on 4 vCPUs (AMD EPYC).", "HSE06 single point with band energies (6 atoms, 75 k-points, bands at 4 k-points): 9 s on 16 vCPUs (AMD EPYC).", "HSE06 single point, 3 runs (cell with vacuum): from 20 s (24 atoms, 9 k-points) to 31 s (30 atoms, 9 k-points) on 16 vCPUs (AMD EPYC), summing to 78 s.", "Together these used 3.2 vCPU-hours.", "These runs were for 3 cuts of its faces together."]}}